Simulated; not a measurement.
{"formula": "CrTaTe4", "space_group": "C2/m", "property": "altermagnetism and spin splitting", "method": {"name": "r²SCAN+rVV10", "program": "dft", "known_error": "Its classing of a given order agreed with a second analysis for all 137 antiferromagnets in our tests, so it is as sure as the calculated order and structure."}, "notes": ["These values belong to the calculated collinear order, which may well not be the real one, and another order would have others.", "In the calculated order, spins are parallel out to 3.77 Å, and opposed in all of the Cr–Cr pairs at 6.53 Å and in 2/3 at 7.54 Å. The real crystal's pattern can be another.", "The values leave out spin–orbit coupling.", "The remaining notes are on the crystal's structure and ground state.", "r²SCAN+rVV10 can give a metal moments that are too large, or that the real one lacks, and can choose the wrong order."], "values": {"is_altermagnet": false, "largest_spin_moment_within_a_sphere_μB": 3.0}, "structure": {"cell": {"a": 14.995, "b": 3.773, "c": 6.525, "beta": 115.72}, "sites": [["Cr", "2a", 0, 0, 0], ["Ta", "2d", 0, 0.5, 0.5], ["Te", "4i", 0.1268, 0, 0.4518], ["Te", "4i", 0.376, 0, 0.0377]], "relaxed_in": "r²SCAN+rVV10", "starting_structure": "a calculated one from the Alexandria database"}, "ground_state": {"method": "r²SCAN+rVV10", "program": "dft", "energy_above_hull_meV_per_atom": 18, "magnetic_order": "antiferromagnetic"}, "notes_on_the_results": {"notes": ["It isn't an altermagnet, since a translation takes one spin's atoms to the other's, which makes the two spins' bands the same at every k-point. None of the orders that were searched is one.", "The remaining notes are on the crystal's structure and ground state.", "Spin–orbit coupling takes the ground state's density of states at the Fermi level from 0.13 to 0.17 per eV per atom."]}}